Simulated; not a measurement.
{"formula": "Ge5Te4Se", "space_group": "C2/m", "property": "surface energy and band edges", "of": {"face": "(1 0 1)", "termination": "Ge5Te4Se, with Ge5Te4Se at 2.93 Å beneath it as cut"}, "method": {"name": "r²SCAN+rVV10 on a slab, with HSE06 for the band edges that are marked so", "program": "dft", "known_error": "In our tests on ten faces, ionisation energies were on average 0.4 eV off in HSE06 and 0.8 in r²SCAN, and up to 1.1 and 1.7 too low (MgO), and seven faces' affinities 0.3 and 0.4 eV off on average, and up to 0.9 and 1.2; the surface energy is untested."}, "notes": ["The cut breaks 9.3 Ge–Te (2.93 to 2.98 Å) and 2.3 Ge–Se (2.86 Å) bonds per nm², for the two new faces together.", "The slab is bare and stoichiometric. A learned potential (PET-OMat) chose its cut and starting positions, from which r²SCAN+rVV10 relaxed it, with its middle held. A reconstruction may have been missed.", "The remaining notes are on the crystal's structure and ground state.", "With spin–orbit coupling a gap in r²SCAN+rVV10 is usually too narrow, so it needn't be nearer the real one than the gap without."], "caution": "Some of these results are doubtful; see the notes after them.", "values": {"surface_energy_J_per_m2": null, "ionisation_energy_eV": 4.07, "electron_affinity_eV": 3.95, "ionisation_energy_hse06_eV": 4.16, "electron_affinity_hse06_eV": 3.75, "gap_at_face_eV": 0.13, "tensile_surface_stress_averaged_over_directions_N_per_m": -0.9, "outer_atoms_move_out_from_slab_middle_A": {"Ge": -0.13, "Te": 0.12, "Se": -0.12}}, "structure": {"cell": {"a": 13.752, "b": 4.152, "c": 10.154, "beta": 119.47}, "sites": [["Ge", "2a", 0, 0, 0], ["Ge", "4i", 0.1961, 0, 0.7915], ["Ge", "4i", 0.4053, 0, 0.5943], ["Te", "4i", 0.1962, 0, 0.3038], ["Te", "4i", 0.3963, 0, 0.0964], ["Se", "2c", 0, 0, 0.5]], "relaxed_in": "r²SCAN+rVV10", "starting_structure": "a calculated one from the Alexandria database", "slab": {"atoms": 60, "thickness_A": 17.6, "surface_cell": {"a": 4.15, "b": 20.73, "gamma": 90.0}}}, "ground_state": {"method": "r²SCAN+rVV10", "program": "dft", "energy_above_hull_meV_per_atom": 61, "magnetic_order": "none"}, "notes_on_the_results": {"notes": ["Relaxed in a learned potential, the crystal would itself distort in this face's cell. That may have lowered the surface energy by up to 0.05 J/m², so it isn't given as a value. The slab's free planes may have distorted too, so its other values are less sure.", "The surface energy isn't converged with thickness: a thinner slab gives 0.34 J/m².", "The surface stress isn't converged with thickness: a thinner slab gives -0.5 N/m.", "The values leave out spin–orbit coupling, which takes the crystal's gap from 0.13 to 0.00 eV, and can move both band edges. If it inverts the bands, the real face may have states that cross the gap.", "The remaining notes are on the crystal's structure and ground state.", "In r²SCAN+rVV10, a gap as narrow as this crystal's is often half the real one, or less."]}, "run_times": {"this_property": ["The learned potential PET-OMat, first guess at the structure, which DFT may not use (10 atoms): 6 s on 4 vCPUs (AMD EPYC).", "The learned potential PET-OMat, screening and relaxations of candidate slabs, 3 runs (at most 128 atoms): from 48 s (1 face) to 4.2 min (18 faces) on 16 vCPUs, summing to 6.0 min.", "r²SCAN+rVV10 relaxation in a fixed cell, 8 runs (cell with vacuum): from 66 s (40 atoms, 9 k-points, 5 steps) to 6.3 min (100 atoms, 6 k-points, 6 steps) on 16 vCPUs (Intel Xeon), summing to 23 min.", "r²SCAN+rVV10 single point, 17 runs: from 13 s (10 atoms, 168 k-points) to 5.5 min (100 atoms, 8 k-points, cell with vacuum) on 16 vCPUs, summing to 23 min.", "r²SCAN+rVV10 single point (10 atoms, 144 k-points): 51 s on 4 vCPUs (Intel Xeon).", "r²SCAN+rVV10 single point with band energies, 4 runs (cell with vacuum): from 2.1 min (60 atoms, 14 k-points, bands at 15 k-points) to 8.9 min (100 atoms, 8 k-points, bands at 14 k-points) on 16 vCPUs (Intel Xeon), summing to 21 min.", "r²SCAN+rVV10 single point with band energies, 2 runs (10 atoms, bands at 1 k-point): 23 s (81 k-points) and 27 s (108 k-points) on 4 vCPUs (Intel Xeon).", "HSE06 single point with band energies (10 atoms, 81 k-points, bands at 6 k-points): 62 s on 16 vCPUs (Intel Xeon).", "HSE06 single point with band energies (10 atoms, 81 k-points, bands at 5 k-points): 47 s on 16 vCPUs (AMD EPYC).", "HSE06 single point, 4 runs (4 k-points, cell with vacuum): from 2.3 min (40 atoms) to 10 min (60 atoms) on 16 vCPUs (Intel Xeon), summing to 27 min.", "Together these used 27 vCPU-hours.", "These runs were for 5 cuts of its faces together."]}}